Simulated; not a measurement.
{"formula": "CaS3O10", "space_group": "P2_1/c", "property": "point defect", "of": {"defect": "O vacancy", "site": ["O", "4e", 0.1646, 0.1045, 0.3511]}, "method": {"name": "r²SCAN supercell at one k-point, searched from several starting structures in PBEsol, corrected for its size, and set against HSE06's band edges", "program": "VASP 6.6.1, with our DFT code for the band edges and the permittivity, and pydefect 0.10.1 for the correction", "known_error": "Seven anion vacancies' levels were 0.6 eV from measured ones on average; formation energies were 0.5 eV off for Schottky and Frenkel pairs, nearly all in halides, and a like calculation of neutral oxygen vacancies was 0.8 eV off."}, "notes": ["Only the nearest neighbours are listed, so longer bonds may be left out.", "The remaining notes are on the crystal's structure and ground state.", "The gap in r²SCAN is typically 20 to 30% too narrow, by our tests."], "caution": "Some of these results are doubtful; see the notes after them.", "structure": {"cell": {"a": 8.425, "b": 9.075, "c": 12.935, "beta": 128.83}, "sites": [["Ca", "4e", 0.2259, 0.2253, 0.0228], ["S", "4e", 0.0556, 0.0763, 0.2128], ["S", "4e", 0.2961, 0.612, 0.1388], ["S", "4e", 0.3533, 0.6645, 0.502], ["O", "4e", 0.0078, 0.5759, 0.6728], ["O", "4e", 0.0918, 0.6552, 0.0795], ["O", "4e", 0.1182, 0.1609, 0.1497], ["O", "4e", 0.1646, 0.1045, 0.3511], ["O", "4e", 0.1784, 0.6497, 0.3488], ["O", "4e", 0.3196, 0.5644, 0.5716], ["O", "4e", 0.328, 0.0423, 0.6338], ["O", "4e", 0.3299, 0.6721, 0.0273], ["O", "4e", 0.4526, 0.6863, 0.26], ["O", "4e", 0.4608, 0.1578, 0.9793]], "relaxed_in": "r²SCAN", "starting_structure": "a calculated one from the Materials Project"}, "values": {"stable_charges": null, "transition_levels": null, "formation_energy_with_fermi_level_at_valence_band_top_eV": null, "formation_energy_with_fermi_level_in_mid_gap_eV": null}, "ground_state": {"method": "r²SCAN", "program": "our DFT code", "energy_above_hull_meV_per_atom": 0, "magnetic_order": "none"}, "notes_on_the_results": {"notes": ["Charges from +2 to −4 were calculated, in a supercell of 112 atoms whose images lie 12.4 Å apart. There, at one mean-value k-point, away from Γ, VASP relaxed 15 defect structures with PBEsol, and then, with r²SCAN, the best at each charge that the defect held. A relaxation stops, often at its first step in the second functional, once it is predicted to gain under 4 meV more in the first or 8 meV in the second, and that gain is counted. One that runs out of steps may have up to 50 meV left. The size correction (after Kumagai and Oba) uses a static permittivity of 5.3 to 6.1 by axis. Of three sites it is on the one that is lowest at a charge of +2, by 0.15 and 0.21 eV in PBEsol. Its other charges were started only there, and on another site its levels may differ. Of the ten sites that O has, only three were calculated.", "The band edges are HSE06's, by our DFT code, 7.3 eV apart. Aligned by the mean electrostatic potential, HSE06's valence-band top lies 0.86 eV below r²SCAN's, and its conduction-band bottom 0.53 eV above r²SCAN's, whose gap is 5.89 eV with the supercell's settings. Unless it is said below, a deep level stays put while those edges move, so its depth changes by that edge's shift.", "The defect's levels aren't settled, since at a charge of −1 and −4 a run didn't finish or didn't settle.", "The study goes on without counting those runs of the defect, so none of the numbers below is settled. That leaves no calculated state at a charge of −4, though one there may be stable. It may lie far lower, so any formation energy below may be far too high, and any charge beyond those that were calculated is a guess. As the Fermi level rises through the gap, the defect's charge goes from 0 to −1, then −2, then −3. (0/−1) lies 4.62 eV above the valence-band top and 2.66 eV below the conduction-band bottom. (−1/−2) lies 4.89 eV above the valence-band top and 2.39 eV below the conduction-band bottom. (−2/−3) lies 5.90 eV above the valence-band top and 1.38 eV below the conduction-band bottom.", "At a charge of 0, its nearest S (at first 1.43 Å away) moves about 0.15 Å inwards. At a charge of −1, with one unpaired electron and 91% of the atoms' spin on one S and three O, its nearest S (at first 1.43 Å away) moves about 0.1 Å inwards. At a charge of −2, one O atom nearby moves 1.6 Å, to lie between two empty sites, and then has 2 S at 1.61 to 2.24 Å and 1 Ca at 2.38 Å, while 2 other O atoms move 0.8 to 0.9 Å. At a charge of −3, with one unpaired electron and 96% of the atoms' spin on one S and two O, its nearest S (at first 1.43 Å away) moves about 0.05 Å outwards.", "Formation energy, not settled: 0.43 eV with the Fermi level in mid-gap (0.43 eV at the valence-band top and −6.00 eV at the conduction-band bottom), under the conditions of growth that favour the defect most, with a chemical potential, counted from the element at 0 K, of −1.58 eV for O, in equilibrium with elemental S and solid CaS₂O₇ (structure by analogy). Under the conditions that favour it least, it costs 0.48 eV more. Where the energy is below zero, the defect would form until it had moved the Fermi level.", "At a charge of −1 the defect can capture a hole from the valence-band top, which frees 4.62 eV. Its luminescence isn't settled, since its levels aren't, so these numbers are only for information. The atoms then move, by 6.1 amu^½ Å in mass-weighted distance, and give 2.52 eV to phonons, so the emission peaks at 2.11 eV. Of that relaxation, 0.34 eV is the correction for the cell's size, mostly for the ions' polarisation beyond it. The motion and its forces are only those within the cell. By the forces that set off that motion, the phonons' mean energy is 52 meV, and so the Huang–Rhys factor is 48. That makes the band 0.85 eV wide at half its height in the cold, and 0.98 eV at 300 K. The two states' parabolas cross 0.44 eV up, which is the classical barrier to capture without light. Any error in HSE06's gap passes into these energies.", "At a charge of −1 and −4 at least one starting structure didn't settle, or rearranged the whole cell, and is left out. At a charge of −3 the defect has more electrons than its kind usually holds. The extra electrons may be trapped on the host's atoms beside it, and no run shows whether they would be lower if trapped far away."]}, "run_times": {"this_property": ["Our DFT code, r²SCAN single point (56 atoms, 12 k-points): 20 s on 4 vCPUs (Intel Xeon 6975P-C).", "Our DFT code, HSE06 single point with band energies (56 atoms, 8 k-points, bands at 1 k-point): 3.1 min on 32 vCPUs (AMD EPYC).", "Our DFT code, r²SCAN single point with band energies (56 atoms, 36 k-points, bands at 4 k-points): 16 s on 16 vCPUs (AMD EPYC).", "Our DFT code, r²SCAN DFPT Γ-point phonons, permittivity and Born charges with their ground state (56 atoms, 12 k-points, further k-points of its own for the field's response): 3.6 min on 16 vCPUs (AMD EPYC).", "pydefect, finite-size charge corrections, 14 runs: 2 to 3 s each on 4 vCPUs, summing to 29 s.", "Its runs, timed or not, include those on the perfect crystal, and any on an element, but not those behind its hull of competing phases."]}}